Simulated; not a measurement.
{"formula": "BaNb2N4", "space_group": "Cc", "property": "spin–orbit splittings at the band edges", "method": {"name": "r²SCAN with spin–orbit coupling", "program": "dft", "known_error": "In our tests on 11 semiconductors with no atom heavier than tellurium, r²SCAN's split-off energies were typically 5% under the measured ones (in Carrier and Wei, arXiv:cond-mat/0403409), while its gaps are usually too narrow, and its spin splittings have had only one test against measurement (Sakano et al., arXiv:1205.3005)."}, "notes": ["The bands, and so the gap, were made self-consistent with spin–orbit coupling, with no atom moved.", "Coordinates of k are in the reciprocal axes of the conventional cell.", "The remaining notes are on the crystal's structure and ground state.", "The gap in r²SCAN is typically 20 to 30% too narrow, by our tests."], "caution": "The crystal's structure or ground state is in some doubt; see the notes after the results.", "structure": {"cell": {"a": 8.488, "b": 13.974, "c": 6.138, "beta": 131.95}, "sites": [["Ba", "4a", 0, 0.1119, 0], ["Nb", "4a", 0.0862, 0.434, 0.7218], ["Nb", "4a", 0.2708, 0.2239, 0.7625], ["N", "4a", 0.0292, 0.2394, 0.3504], ["N", "4a", 0.197, 0.4816, 0.5495], ["N", "4a", 0.2236, 0.3169, 0.9425], ["N", "4a", 0.2859, 0.0954, 0.912]], "relaxed_in": "r²SCAN", "starting_structure": "a calculated one from the Alexandria database"}, "values": {"r²SCAN_gap_without_the_coupling_eV": 2.51, "r²SCAN_gap_with_the_coupling_eV": 2.5, "valence_top_at": "Γ", "conduction_bottom_at": "near k = (0.04, 0, 0.42)", "valence_spin_splitting_meV": 0, "valence_spin_splitting_coefficient_α_eV_Å": "under 0.05", "conduction_spin_splitting_meV": 20}, "ground_state": {"method": "r²SCAN", "program": "dft", "energy_above_hull_meV_per_atom": 39, "magnetic_order": "none"}, "notes_on_the_results": {"notes": ["Without the coupling, neither edge is a threefold level that lies clear of the other bands, so no split-off energy is given.", "Spins at the valence edge: the band's two branches lie within 1 meV of each other. Near Γ they have no splitting that is linear in k, or one with a coefficient under 0.05 eV Å. The fit gives about 0.040, which is too small to be resolved here.", "Spins at the conduction edge: the band's two branches lie 20 meV apart. The edge lies 0.092 Å⁻¹ from the zone-boundary point k = (0, 0, 0.5), where time reversal makes them meet, and 18 meV lower than the band there. The mean of the two branches is lower at the edge too, and without the coupling the edge already lies 0.08 Å⁻¹ from that point. So it has been moved by something besides the splitting, and no linear coefficient describes it. Close to that point the band's branches part by 2αk, with α of 0.42 eV Å along [1 0 3] and next to nothing across it, which doesn't count as the edge's.", "The remaining notes are on the crystal's structure and ground state.", "The crystal lies 39 meV per atom above another structure of this formula, one from the Materials Project in space group Pa-3."]}, "run_times": {"this_property": ["r²SCAN+SOC single point with band energies (14 atoms, 36 k-points, with a search for the band edges over many further k-points): 52 s on 16 vCPUs (AMD EPYC)."]}}